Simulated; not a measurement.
{"formula": "Mg2Ge", "space_group": "Fm-3m", "property": "the elastic constants, and the bulk, shear and Young's moduli, in HSE06", "method": {"name": "small strains in HSE06, starting from the crystal as relaxed in HSE06", "program": "dft", "run_in": "HSE06", "as_run": ["The DFT code strained the relaxed crystal in HSE06. Its stresses are corrected for a coarse k-mesh by runs of r²SCAN."], "in_general": "The crystal is relaxed in HSE06, with D3 dispersion if its ground state is in HSE06+D3 or has layers, chains or molecules, and strained slightly along each independent direction, in its magnetic order. Each cell's atoms are relaxed on a coarse k-mesh, and r²SCAN's change of stress on a fine one corrects for that, except in magnetic, correlated or nearly gapless insulators. The moduli are Hill's means at 0 K. The DFT code relaxes the crystal and each strained cell's atoms, and gives the stresses. Our own scripts combine them and fit the constants."}, "notes": ["The DFT code strained the relaxed crystal in HSE06. Its stresses are corrected for a coarse k-mesh by runs of r²SCAN."], "values": {"bulk_modulus_in_HSE06_in_GPa": 54, "shear_modulus_in_HSE06_in_GPa": 48, "Young's_modulus_in_HSE06_in_GPa": 111}, "structure": {"cell": {"a": 6.383}, "sites": [["Mg", "8c", 0.25, 0.25, 0.25], ["Ge", "4a", 0, 0, 0]], "relaxed_in": "HSE06", "starting_structure": "a measured one from the Crystallography Open Database"}, "notes_on_the_results": {"notes": ["Elastic constants in GPa (atoms relaxed under strains of about 1%): C₁₁ = 120, C₁₂ = 21.8, C₄₄ = 46.7.", "A polycrystal, by Hill's mean: bulk modulus 54.5 GPa, shear modulus 47.6 GPa, Young's modulus 111 GPa, Poisson's ratio 0.16.", "Held at the hybrid's lattice and not its own, and with its atoms relaxed, r²SCAN gives a bulk modulus of 54.1 GPa and a shear modulus of 48.8 GPa."]}, "run_times": {"this_calculation": ["r²SCAN relaxation in a fixed cell for the elastic constants (3 atoms, 16×16×16 k-mesh, 1 step): 9 s on 4 vCPUs (Intel Xeon).", "r²SCAN relaxation in a fixed cell for the elastic constants, 2 runs (3 atoms, 16×16×16 k-mesh, 3 steps): 13 to 15 s each on 16 vCPUs (Intel Xeon).", "HSE06 relaxation in a fixed cell for the elastic constants, 2 runs (3 atoms, 5×5×5 k-mesh, 1 step): 4 to 14 s each on 16 vCPUs (Intel Xeon).", "r²SCAN single point for the elastic constants, 4 runs (3 atoms): from 2 s (5×5×5 k-mesh) to 17 s (16×16×16 k-mesh) on 4 vCPUs (Intel Xeon), summing to 37 s.", "Together these used 15 vCPU-minutes."]}}